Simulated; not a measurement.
{"material": "amorphous In₆₂Zn₂₉Ge₉ oxide", "family": "amorphous oxide semiconductors", "design": {"base": "In", "second": "Ge", "second_percent": 9, "third": "Zn", "third_percent": 29, "fourth": null, "fourth_percent": 0}, "nominal_atomic_percent": {"Ge": 3.75, "In": 25.83, "O": 58.33, "Zn": 12.08}, "method": "One cell of this glass, which learned potentials quenched from the melt and DFT then relaxed. One cell's values scatter about the glass's. Springs kept the hot anions from pairing. So fast a quench leaves more disorder than a real glass has, and the composition may really crystallise or unmix. VASP then calculated the cells in r²SCAN+rVV10 at one k-point, without spin. A cell counts as relaxed if no force is over 0.15 eV/Å. A learned potential proposes how the ions follow a strain or a field, and directions in which it slides are pinned. That can leave one cell's modulus a fifth too high. The moduli are Voigt's averages, an upper bound. Neighbours are counted within 1.32 times the cation's usual distance to its three nearest anions, and their means are over the cations. The mean bond length averages each kind of bond's median. The formation energy is from the elements' crystals and molecules, whose runs had their own cutoff and k-meshes, with no correction. The electrons' responses are plain r²SCAN's. ε∞ is from our DFT code, by perturbation theory on a 3×3×3 mesh, with the cells as VASP had relaxed them. The ions' part of κ is VASP's, with Born charges from a finite field at one k-point. The spectrum is VASP's, of independent electrons on a 3×3×3 mesh, with the empty bands raised by HSE06's shift. Tauc's line is fitted where α is 30,000 to 200,000 per cm, and no gap is given where it ends well below the cells' lowest transitions. The index is at 633 nm, from our DFT code's ε∞, with that spectrum's dispersion.", "check_against_measurements": {"summary": "Against measurements on dense films and bulk glasses of oxides and oxynitrides, this method's mean error, and its root-mean-square error in a change, were: density 1% low and 5% (45 cases); Young's modulus 18% low and 21% (29 cases); index 1% high and 3% (34 cases); dielectric constant κ 3% low and 37% (76 cases); Tauc gap 13% low and 23% (31 cases, and 1 with no value). Over amorphous materials of all sorts, they were 1% high and 2% for 50 bond lengths, and 1% high and 13% for 53 coordination numbers. No formation energy or thermal conductivity was compared. Those cases had ε∞ from VASP's finite field at one k-point, so the index and κ with our DFT code's ε∞ haven't been compared with measurements.", "properties": {"density": {"bar": "met", "least_change_taken_as_resolved": "12%"}, "Young's modulus": {"bar": "missed, with an error in a change of 21% (23% among films), against a bar of 11% and 64% for predicting no change", "least_change_taken_as_resolved": "26%"}, "refractive index": {"bar": "missed, with an error in a change of 4.1% among films, against a bar of 3.5% and 19% for predicting no change", "least_change_taken_as_resolved": "7%"}, "dielectric constant κ": {"bar": "missed, with an error in a change of 37% (45% among films), against a bar of 15% and 90% for predicting no change", "least_change_taken_as_resolved": "57%"}, "mean bond length": {"bar": "missed, with an error in a change of 2.7% among films, against a bar of 2% and 22% for predicting no change", "least_change_taken_as_resolved": "4%"}, "mean coordination number": {"bar": "missed, with an error in a change of 13% (15% among films), against a bar of 10% and 69% for predicting no change", "least_change_taken_as_resolved": "17%"}}}, "atoms_in_the_cell": {"Ge": 4, "In": 26, "O": 59, "Zn": 12}, "density_g_per_cm3": 6.372, "youngs_modulus_gpa": 107.893, "mean_coordination": 5.119, "mean_bond_length_angstrom": 2.085, "formation_energy_ev_per_atom": -1.726, "static_dielectric_constant": 14.335, "refractive_index": 2.159, "bulk_modulus_gpa": 106.446, "shear_modulus_gpa": 40.529, "electronic_dielectric_constant": 4.356, "hse06_gap_between_levels_at_gamma_ev": 2.336, "failures": [], "structure_from_the_learned_potential": {"cubic_cell_side_angstrom": 10.946, "positions_angstrom": {"Ge": [[2.562, 10.729, 2.769], [2.978, 3.397, 7.079], [10.01, 1.722, 3.142], [9.356, 9.445, 3.912]], "In": [[8.124, 9.557, 9.489], [3.534, 6.234, 9.289], [6.791, 2.179, 4.62], [4.904, 9.619, 10.156], [2.47, 0.239, 8.985], [6.707, 7.39, 1.527], [10.673, 10.792, 0.57], [6.468, 5.716, 4.427], [1.175, 0.726, 5.73], [4.758, 3.331, 10.12], [5.951, 4.214, 7.115], [7.116, 4.016, 1.662], [7.629, 1.773, 10.134], [0.722, 6.045, 8.094], [3.354, 8.897, 6.721], [9.651, 6.236, 3.31], [9.006, 0.311, 6.419], [4.095, 5.378, 1.834], [9.656, 3.523, 5.622], [5.507, 0.983, 7.68], [8.826, 4.475, 9.064], [8.861, 6.765, 7.122], [0.278, 2.482, 8.618], [1.899, 2.341, 0.635], [1.356, 5.483, 0.704], [7.384, 10.528, 1.895]], "O": [[6.495, 10.94, 9.397], [3.356, 1.841, 10.128], [2.295, 4.153, 2.208], [7.976, 6.962, 5.254], [2.568, 7.025, 1.627], [1.236, 9.991, 1.903], [6.007, 9.319, 0.937], [7.919, 7.766, 10.677], [2.561, 4.247, 5.551], [8.296, 3.751, 10.931], [6.102, 0.631, 3.257], [6.018, 2.349, 0.656], [4.606, 2.581, 6.499], [7.723, 5.798, 2.705], [4.989, 7.619, 9.557], [9.466, 10.926, 2.762], [0.55, 2.077, 4.089], [5.721, 3.51, 3.224], [2.492, 7.776, 4.977], [8.905, 1.746, 4.64], [2.73, 6.965, 7.482], [10.651, 10.191, 5.158], [5.908, 5.505, 0.691], [0.775, 0.963, 9.997], [10.683, 4.795, 4.324], [3.422, 4.759, 10.855], [5.088, 6.783, 3.069], [2.896, 9.744, 10.449], [9.837, 6.291, 9.222], [8.107, 9.821, 5.102], [2.231, 1.762, 7.354], [4.228, 10.359, 8.097], [10.329, 5.931, 1.316], [10.458, 8.049, 3.812], [5.127, 9.13, 5.648], [9.886, 4.863, 7.163], [10.831, 8.952, 10.46], [7.52, 8.27, 7.861], [9.144, 2.447, 8.833], [9.517, 10.406, 8.246], [2.703, 10.924, 4.537], [7.435, 3.984, 5.53], [3.098, 1.331, 2.08], [8.162, 8.729, 2.635], [7.234, 5.479, 8.204], [8.556, 0.1, 0.187], [4.087, 4.403, 8.24], [8.963, 3.049, 2.49], [1.588, 10.003, 7.328], [0.553, 3.743, 10.68], [6.248, 2.736, 8.774], [1.525, 4.106, 8.059], [1.601, 6.751, 9.976], [10.941, 1.73, 1.528], [7.02, 1.045, 6.359], [10.554, 1.83, 6.691], [3.915, 9.609, 2.666], [5.131, 5.782, 5.953], [10.808, 7.692, 7.048]], "Zn": [[6.726, 6.977, 9.262], [0.082, 9.214, 8.366], [6.904, 8.55, 5.975], [1.448, 3.873, 3.948], [1.816, 8.462, 0.395], [10.002, 3.63, 0.935], [9.828, 7.259, 10.891], [4.915, 1.914, 2.227], [0.664, 8.38, 5.377], [4.992, 10.24, 4.171], [3.345, 7.857, 3.24], [3.247, 6.076, 5.765]]}}, "structure_relaxed_by_dft": {"cubic_cell_side_angstrom": 10.926, "positions_angstrom": {"Ge": [[2.55, 10.701, 2.757], [2.983, 3.391, 7.059], [9.989, 1.724, 3.137], [9.347, 9.425, 3.897]], "In": [[8.121, 9.534, 9.475], [3.528, 6.224, 9.288], [6.758, 2.183, 4.619], [4.891, 9.615, 10.154], [2.464, 0.241, 8.97], [6.682, 7.374, 1.515], [10.647, 10.78, 0.573], [6.455, 5.704, 4.408], [1.185, 0.715, 5.726], [4.759, 3.332, 10.104], [5.948, 4.209, 7.104], [7.096, 4.002, 1.651], [7.618, 1.762, 10.113], [0.726, 6.035, 8.083], [3.352, 8.876, 6.719], [9.604, 6.23, 3.336], [8.993, 0.311, 6.405], [4.095, 5.338, 1.847], [9.642, 3.509, 5.613], [5.496, 0.976, 7.668], [8.817, 4.462, 9.05], [8.844, 6.75, 7.104], [0.267, 2.486, 8.607], [1.89, 2.353, 0.624], [1.348, 5.478, 0.714], [7.365, 10.515, 1.901]], "O": [[6.487, 10.913, 9.382], [3.358, 1.84, 10.104], [2.292, 4.13, 2.202], [7.997, 6.934, 5.211], [2.572, 7.002, 1.624], [1.211, 9.963, 1.905], [5.995, 9.306, 0.944], [7.899, 7.744, 10.661], [2.577, 4.242, 5.526], [8.282, 3.736, 10.908], [6.08, 0.649, 3.26], [6.013, 2.324, 0.659], [4.616, 2.576, 6.468], [7.696, 5.786, 2.676], [4.975, 7.613, 9.567], [9.448, 10.907, 2.748], [0.556, 2.064, 4.092], [5.671, 3.537, 3.204], [2.497, 7.769, 4.972], [8.878, 1.739, 4.633], [2.73, 6.953, 7.479], [10.636, 10.175, 5.14], [5.882, 5.476, 0.66], [0.771, 0.965, 9.98], [10.664, 4.78, 4.312], [3.4, 4.737, 10.839], [5.083, 6.771, 3.058], [2.883, 9.74, 10.449], [9.819, 6.281, 9.207], [8.09, 9.803, 5.088], [2.252, 1.75, 7.338], [4.22, 10.332, 8.089], [10.297, 5.895, 1.334], [10.463, 8.032, 3.776], [5.116, 9.119, 5.645], [9.875, 4.847, 7.15], [10.786, 8.939, 10.439], [7.511, 8.253, 7.841], [9.113, 2.429, 8.793], [9.503, 10.384, 8.226], [2.723, 10.91, 4.53], [7.418, 3.985, 5.507], [3.075, 1.324, 2.058], [8.143, 8.703, 2.629], [7.229, 5.469, 8.187], [8.541, 0.1, 0.189], [4.088, 4.401, 8.224], [8.924, 3.052, 2.497], [1.591, 9.984, 7.315], [0.54, 3.754, 10.638], [6.24, 2.734, 8.757], [1.524, 4.097, 8.025], [1.592, 6.75, 9.966], [10.923, 1.747, 1.527], [7.008, 1.045, 6.353], [10.549, 1.821, 6.682], [3.912, 9.589, 2.643], [5.14, 5.793, 5.95], [10.788, 7.672, 7.027]], "Zn": [[6.706, 6.96, 9.246], [0.086, 9.185, 8.351], [6.894, 8.538, 5.96], [1.453, 3.852, 3.942], [1.804, 8.442, 0.393], [9.98, 3.665, 0.954], [9.804, 7.234, 10.886], [4.886, 1.905, 2.216], [0.663, 8.358, 5.361], [4.955, 10.237, 4.173], [3.343, 7.837, 3.232], [3.25, 6.073, 5.747]]}}, "run_times": ["r²SCAN response to a field in our DFT code, 4 runs (98 to 101 atoms): 28 to 34 s each on one H100."]}